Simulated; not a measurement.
{"formula": "MnGa2S4", "space_group": "C2/c", "property": "electric field gradients and quadrupole couplings", "method": {"name": "r²SCAN", "program": "dft", "known_error": "In our tests on 74 crystals, none a known magnet or with a U, 83 quadrupole couplings lay typically 10% from the measured ones, but small ones can be far off, and in four salts with nearly degenerate d orbitals Fe's Mössbauer splittings were mostly 1.6 to 3 times too large."}, "notes": ["The gradients are for atoms at rest. Vzz is the tensor's principal value of largest size. A coupling is the size of eQVzz/h, for the isotope's tabulated quadrupole moment Q (Stone, IAEA, INDC(NDS)-0833, 2021). A site's number counts its element's sites in the structure's order.", "The gradients are those of the magnetic state, whose order, uneven filling of the orbitals or slight distortion can give a site a gradient or an asymmetry that the structure's symmetry forbids. Where it makes a site's atoms differ, the largest is given. An NQR line leaves out the hyperfine field of that order, which would split it.", "The remaining notes are on the crystal's structure and ground state.", "A real form can lie above another if it is made at high pressure or temperature. DFT can also misrank two forms, as r²SCAN puts rutile above anatase, and hcp Co above bcc.", "r²SCAN can choose the wrong magnetic order, or give one to a crystal that really has none."], "caution": "Some of these results are doubtful; see the notes after them.", "structure": {"cell": {"a": 12.857, "b": 22.582, "c": 6.398, "beta": 108.42}, "sites": [["Mn", "4e", 0, 0.0442, 0.25], ["Mn", "4e", 0, 0.2184, 0.25], ["Mn", "4e", 0, 0.8703, 0.25], ["Ga", "8f", 0.186, 0.2992, 0.8545], ["Ga", "8f", 0.2101, 0.3744, 0.3834], ["Ga", "8f", 0.2145, 0.4596, 0.8849], ["S", "8f", 0.106, 0.0441, 0.9803], ["S", "8f", 0.1077, 0.1325, 0.4813], ["S", "8f", 0.117, 0.3014, 0.4882], ["S", "8f", 0.1293, 0.3819, 1.0024], ["S", "8f", 0.1278, 0.2165, 0.9965], ["S", "8f", 0.138, 0.4592, 0.5021]], "relaxed_in": "r²SCAN", "starting_structure": "a measured one from the Crystallography Open Database"}, "values": {"sites": {"Mn1": {"Vzz_1e21_V_per_m2": -2.35, "asymmetry": 0.82, "isotope": "55Mn", "quadrupole_coupling_size_MHz": 18.7, "highest_NQR_line_MHz": 5.1}, "Mn2": {"Vzz_1e21_V_per_m2": 1.89, "asymmetry": 0.07, "isotope": "55Mn", "quadrupole_coupling_size_MHz": 15.1, "highest_NQR_line_MHz": 4.53}, "Mn3": {"Vzz_1e21_V_per_m2": -3.14, "asymmetry": 0.29, "isotope": "55Mn", "quadrupole_coupling_size_MHz": 25.1, "highest_NQR_line_MHz": 7.4}, "Ga1": {"Vzz_1e21_V_per_m2": -3.85, "asymmetry": 0.35, "Vzz_axis": "towards a neighbouring S", "isotope": "69Ga", "quadrupole_coupling_size_MHz": 15.9, "highest_NQR_line_MHz": 8.11}, "Ga2": {"Vzz_1e21_V_per_m2": -5.22, "asymmetry": 0.77, "Vzz_axis": "at 16° to its shortest bond (to S)", "isotope": "69Ga", "quadrupole_coupling_size_MHz": 21.6, "highest_NQR_line_MHz": 11.8}, "Ga3": {"Vzz_1e21_V_per_m2": -5.62, "asymmetry": 0.04, "Vzz_axis": "towards a neighbouring S", "isotope": "69Ga", "quadrupole_coupling_size_MHz": 23.2, "highest_NQR_line_MHz": 11.6}, "S1": {"Vzz_1e21_V_per_m2": 10.0, "asymmetry": 0.14, "isotope": "33S", "quadrupole_coupling_size_MHz": 16.8, "highest_NQR_line_MHz": 8.45}, "S2": {"Vzz_1e21_V_per_m2": 10.5, "asymmetry": 0.07, "isotope": "33S", "quadrupole_coupling_size_MHz": 17.6, "highest_NQR_line_MHz": 8.82}, "S3": {"Vzz_1e21_V_per_m2": -14.8, "asymmetry": 0.32, "isotope": "33S", "quadrupole_coupling_size_MHz": 24.8, "highest_NQR_line_MHz": 12.6}, "S4": {"Vzz_1e21_V_per_m2": -8.83, "asymmetry": 0.16, "isotope": "33S", "quadrupole_coupling_size_MHz": 14.8, "highest_NQR_line_MHz": 7.44}, "S5": {"Vzz_1e21_V_per_m2": -9.92, "asymmetry": 0.05, "isotope": "33S", "quadrupole_coupling_size_MHz": 16.6, "highest_NQR_line_MHz": 8.33}, "S6": {"Vzz_1e21_V_per_m2": -8.82, "asymmetry": 0.2, "isotope": "33S", "quadrupole_coupling_size_MHz": 14.8, "highest_NQR_line_MHz": 7.45}}}, "ground_state": {"method": "r²SCAN", "program": "dft", "energy_above_hull_meV_per_atom": 14, "magnetic_order": "antiferromagnetic"}, "notes_on_the_results": {"notes": ["By Löwdin's projections, Ga1's p orbital along the axis of Vzz holds 0.57 electrons, and the two across it 0.54 each on average; Ga2's p orbital along the axis of Vzz holds 0.58 electrons, and the two across it 0.53 each on average; Ga3's p orbital along the axis of Vzz holds 0.58 electrons, and the two across it 0.54 each on average. These counts move charge from anions to cations, so they compare only between sites with like neighbours, and to about 0.03 electron. In our tests an imbalance of under 0.2 electron followed the gradient poorly.", "Where the asymmetry is near 1, Vzz's sign and axis say little.", "The remaining notes are on the crystal's structure and ground state.", "The crystal lies 14 meV per atom above another structure of this formula, one from the Materials Project in space group I-4.", "Without a U, the gap in r²SCAN of a compound with moments on an open d shell can be several times too narrow."]}, "run_times": {"this_property": ["r²SCAN single point with electric field gradients (84 atoms, 24 k-points, spin-polarised): 3.5 min on 16 vCPUs (AMD EPYC).", "r²SCAN single point (84 atoms, 24 k-points, spin-polarised): 5.8 min on 16 vCPUs (AMD EPYC).", "Together these used 2.5 vCPU-hours."]}}